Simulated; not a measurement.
{"formula": "MgAg14In", "space_group": "Amm2", "property": "Bader charges", "method": {"name": "r²SCAN, with Bader's analysis of the density", "program": "our DFT code", "known_error": "In our tests on over 100 crystals, our DFT code's and VASP's mean charges of an element differed by 0.01 e in the median, and by about 0.3 e at most, in perchlorates, where our DFT code's match a calculation with all the electrons."}, "notes": ["Sites are numbered by element in the order of the structure's list, and are given only where an element's atoms differ by 0.05 e or more.", "A Bader charge is not an oxidation state: in a salt it's usually smaller, and in an alloy it also counts how the atoms share the space.", "Our own script averages the atoms' charges, and gives any maximum of the density on a bond between two like atoms of a non-metal or metalloid to those atoms.", "Electrons between the atoms, as in an electride, count as an atom's unless the density has a maximum there."], "structure": {"cell": {"a": 9.548, "b": 5.925, "c": 9.982}, "sites": [["Mg", "2a", 0, 0, 0], ["Ag", "2b", 0.5, 0, 0.1568], ["Ag", "2b", 0.5, 0, 0.6561], ["Ag", "4c", 0.2517, 0, 0.8266], ["Ag", "4c", 0.2525, 0, 0.326], ["Ag", "4d", 0, 0.2498, 0.2495], ["Ag", "4e", 0.5, 0.2499, 0.9065], ["Ag", "8f", 0.2526, 0.2474, 0.0769], ["In", "2a", 0, 0, 0.5009]], "relaxed_in": "r²SCAN", "starting_structure": "a calculated one from the Alexandria database"}, "values": {"mean_charges_e": {"Mg": 1.56, "Ag": -0.12, "In": 0.11}, "charges_of_unlike_sites_e": {"Ag1": -0.01, "Ag2": -0.02, "Ag3": -0.12, "Ag4": -0.02, "Ag5": -0.35, "Ag6": 0.0, "Ag7": -0.16}, "mean_basin_volumes_Å3": {"Mg": 6.2, "Ag": 18.3, "In": 20.3}}, "ground_state": {"method": "r²SCAN", "program": "our DFT code", "energy_above_hull_meV_per_atom": 16, "magnetic_order": "none"}, "run_times": {"this_property": ["Our DFT code, r²SCAN single point with Bader charges (16 atoms, 864 k-points): 60 s on 16 vCPUs (AMD EPYC)."]}}